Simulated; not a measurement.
{"formula": "GdCo4B4", "space_group": "P4_2/nmc", "property": "plasma frequency and Fermi velocity", "method": {"name": "r²SCAN", "program": "The DFT code and BoltzTraP2 26.3.1", "known_error": "In our tests on 28 metals, its plasma frequencies missed the measured ones by 13% in the median and were mostly too high, most of all in the magnets Fe and FeSn, at 1.7 and 2.6 times the measured."}, "notes": ["BoltzTraP2 interpolated the bands from 735 irreducible k-points. The sums over the Fermi surface are at 300 K, without spin–orbit coupling. The plasma frequency is Drude's, unscreened. All electrons are taken to have one mean free path λ, which isn't calculated. Correlations that make electrons heavier are left out.", "These are the figures of the magnetic order that is given, and can change much with that order.", "The remaining notes are on the crystal's structure and ground state.", "A real form can lie above another if it is made at high pressure or temperature. DFT can also misrank two forms, as r²SCAN puts rutile above anatase, and hcp Co above bcc.", "r²SCAN puts the magnetic metals Cr, Fe and Co too low in energy beside many of their compounds, so one that has been made can seem unstable, most of all where that element is among its competing phases.", "r²SCAN can give a metal moments that are too large, or that the real one lacks, and can choose the wrong order."], "values": {"plasma_frequency_eV": 2.97, "rms_fermi_velocity_1e5_m_per_s": 3.32, "resistivity_times_mean_free_path_1e-16_ohm_m2": 20.3, "lowest_plasma_frequency_eV": 2.62, "highest_plasma_frequency_eV": 3.13, "resistivity_times_mean_free_path_along_best_axis_1e-16_ohm_m2": 18.7, "resistivity_times_mean_free_path_along_worst_axis_1e-16_ohm_m2": 24.4, "spin_polarisation_of_current_percent": 52}, "structure": {"origin_choice": 2, "cell": {"a": 5.015, "c": 6.947}, "sites": [["Gd", "2a", 0.75, 0.25, 0.75], ["Co", "8g", 0.25, 0.5054, 0.6169], ["B", "8g", 0.25, 0.0748, 0.9093]], "relaxed_in": "r²SCAN", "starting_structure": "a calculated one from the Materials Project"}, "ground_state": {"method": "r²SCAN", "program": "dft", "energy_above_hull_meV_per_atom": 22, "magnetic_order": "ferromagnetic"}, "notes_on_the_results": {"notes": ["The plasma frequency is 3.13 eV in the ab plane and 2.62 along c, with a root mean square of 2.97.", "The resistivity times λ is 18.7 × 10⁻¹⁶ Ω m² in the ab plane and 24.4 along c, with a harmonic mean of 20.3.", "The mean plasma frequency is 2.58 eV for the majority spin and 1.46 eV for the minority spin, which add in squares. In these sums the two spins have 0.24 and 0.05 states per eV and atom, with root-mean-square velocities of 3.19 and 3.84 × 10⁵ m/s. With one relaxation time, the current's spin polarisation is 52%, in favour of the majority spin.", "The remaining notes are on the crystal's structure and ground state.", "The crystal lies 22 meV per atom above another structure of this formula, one built by analogy with a form of SmCo₄B₄, in space group P4_2/n."]}, "run_times": {"this_property": ["r²SCAN single point with band energies, 9 runs (18 atoms, 500 k-points, spin-polarised): from 23 s (bands at 54 k-points) to 43 s (bands at 320 k-points) on 16 vCPUs (AMD EPYC), summing to 4.9 min.", "BoltzTraP2, band interpolation and Boltzmann transport, 4 runs (18 atoms, 15 bands): from 6 s (126 irreducible k-points) to 15 s (735 irreducible k-points) on 4 vCPUs (Intel Xeon), summing to 35 s.", "Together these used 80 vCPU-minutes."]}}